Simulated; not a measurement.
{"formula": "Ca2AuSb", "space_group": "Fm-3m", "property": "point defect", "of": {"defect": "C on Sb's site"}, "method": {"name": "r²SCAN+rVV10 supercell at one k-point, searched from several starting structures in PBEsol, corrected for its size, and set against HSE06's band edges", "program": "VASP 6.6.1, with our DFT code for the band edges and the permittivity, and pydefect 0.10.1 for the correction", "known_error": "Twenty-four acceptors' levels were 0.26 eV from measured ones on average, and mostly too deep; formation energies were 0.5 eV off for Schottky and Frenkel pairs, nearly all in halides, and a like calculation of neutral oxygen vacancies was 0.8 eV off."}, "notes": ["Charges from +3 to −1 were calculated, in a supercell of 48 atoms whose images lie 10.5 Å apart. There, at one mean-value k-point, away from Γ, VASP relaxed 18 defect structures with PBEsol, and then, with r²SCAN+rVV10, the best at each charge that the defect held. A relaxation stops, often at its first step in the second functional, once it is predicted to gain under 4 meV more in the first or 8 meV in the second, and that gain is counted. One that runs out of steps may have up to 50 meV left. The size correction (after Kumagai and Oba) uses a static permittivity of 47. Across a direct gap of only 0.50 eV that permittivity may be too large, and so the correction too small.", "The remaining notes are on the crystal's structure and ground state.", "The ground state's two gaps alone don't show whether spin–orbit coupling has inverted the bands.", "Without spin–orbit coupling, a narrow gap in r²SCAN+rVV10 of a compound of Sb, Te, Hg or Tl can be too wide as well as too narrow.", "With spin–orbit coupling a gap in r²SCAN+rVV10 is usually too narrow, unless the bands are inverted, so it needn't be nearer the real one than the gap without."], "caution": "Some of these results are doubtful; see the notes after them.", "values": {"host_band_gap_eV": 0.36, "stable_charges": [0, -1], "transition_levels": [{"charges": "0/-1", "above_valence_band_eV": 0.0, "below_conduction_band_eV": 0.36, "kind": "shallow acceptor"}], "formation_energy_with_fermi_level_at_valence_band_top_eV": {"0": 3.74, "-1": 3.74}, "formation_energy_with_fermi_level_in_mid_gap_eV": 3.56, "growth_for_these_energies": {"favours_the_defect": "most", "chemical_potentials_from_elements_at_0_K_eV": {"C": 0.0, "Sb": -1.13}, "in_equilibrium_with": ["the phases into which the crystal would decompose, in its place", "elemental C", "solid CaAu₂ from the Materials Project", "solid Ca₅AuSb₃ from our own calculations", "solid Ca₃Au₅ from Alexandria"]}}, "structure": {"cell": {"a": 7.446}, "sites": [["Ca", "8c", 0.25, 0.25, 0.25], ["Au", "4a", 0, 0, 0], ["Sb", "4b", 0.5, 0.5, 0.5]], "relaxed_in": "r²SCAN+rVV10", "starting_structure": "a calculated one from the Open Quantum Materials Database"}, "ground_state": {"method": "r²SCAN+rVV10", "program": "our DFT code", "energy_above_hull_meV_per_atom": 43, "magnetic_order": "none"}, "notes_on_the_results": {"notes": ["Aligned by the mean electrostatic potential, HSE06's valence-band top lies 0.06 eV above r²SCAN+rVV10's, and its conduction-band bottom 0.04 eV below r²SCAN+rVV10's, whose gap is 0.46 eV with the supercell's settings. These values leave out spin–orbit coupling, which narrows the ground state's gap by 0.38 eV. Unless it is said below, a deep level stays put while those edges move, so its depth changes by that edge's shift.", "The level (0/−1) is shallow: no deeper state of its hole was found by a search that began in PBEsol, and a hydrogen-like model with a calculated band mass of 0.1 free-electron masses binds it by under 0.01 eV.", "At a charge of −1, it has 1 Au at 2.07 Å and 4 Ca at 2.46 Å, where Sb had 8 Ca at 3.22 Å and 6 Au at 3.72 Å (of which 4 Ca are now 4.70 to 4.77 Å away and 5 Au are now 4.16 to 5.51 Å away), and lies 2.1 Å off the site.", "These energies put the crystal 43 meV per atom above its competing phases of other formulas, so it is taken as level with them, which narrows the chemical potentials' range or fixes them.", "With the Fermi level at the valence-band top, the formation energy is 5.35 eV at a charge of +3, 4.38 eV at +2 and 3.92 eV at +1. By these runs those charges are never stable, and in a larger cell the defect may not keep them.", "At a charge of −1 it has moved so far that it is really an interstitial beside a vacancy. Only the nearest neighbours are listed, so longer bonds may be left out.", "The remaining notes are on the crystal's structure and ground state.", "Another structure of this formula, one from our own calculations in space group P2_1/m, lies 42 meV per atom below the crystal."]}, "run_times": {"this_property": ["Our DFT code, r²SCAN single point, 2 runs (4 atoms): 5 s (5×5×5 k-mesh) and 6 s (7×7×7 k-mesh) on 4 vCPUs (AMD EPYC).", "Our DFT code, r²SCAN single point with band energies, 4 runs (4 atoms, 6×6×6 k-mesh): from 6 s (bands at 18 k-points) to 7 s (bands at 21 k-points) on 4 vCPUs (AMD EPYC), summing to 26 s.", "Our DFT code, HSE06 single point with band energies (4 atoms, 5×5×5 k-mesh, bands at 3 k-points): 13 s on 16 vCPUs (AMD EPYC).", "Our DFT code, r²SCAN single point with band energies (4 atoms, 6×6×6 k-mesh, bands at 4 k-points): 6 s on 4 vCPUs (Intel Xeon).", "Our DFT code, r²SCAN DFPT Γ-point phonons, permittivity and Born charges with their ground state (4 atoms, 7×7×7 k-mesh, 11×11×11 k-mesh for the density and further k-points of its own for the field's response): 2.2 min on 4 vCPUs (Intel Xeon).", "pydefect, finite-size charge corrections, 21 runs: 2 s each on 4 vCPUs (Intel Xeon), summing to 42 s.", "Its runs, timed or not, include those on the perfect crystal, and any on an element, but not those behind its hull of competing phases."]}}